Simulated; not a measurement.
{"formula": "Rb2Pb2TeO6", "space_group": "C2/m", "property": "effective masses", "method": {"name": "r²SCAN without spin–orbit coupling or phonons, as the bare bands' conductivity masses, averaged over each edge's carriers at 300 K", "program": "The DFT code and BoltzTraP2 26.3.1", "known_error": "Without spin–orbit coupling, masses in compounds of Tl, Pb, Bi, Po or At can be far off, and in our tests on two lead chalcogenides were about four times the measured ones or more."}, "notes": ["A carrier's mass is the harmonic mean over directions.", "The distance to the next band is the least at one k-point, among the states within 0.1 eV of the edge.", "Spin–orbit coupling on its heavy atoms can change the masses markedly.", "Values are capped at 50 mₑ. A heavier mass is only rough, and the interpolation's noise can make it far too light.", "Coordinates of k are in the reciprocal axes of the conventional cell.", "The remaining notes are on the crystal's structure and ground state.", "The gap in r²SCAN is typically 20 to 30% too narrow, by our tests.", "With spin–orbit coupling a gap in r²SCAN is usually too narrow, so it needn't be nearer the real one than the gap without."], "structure": {"cell": {"a": 6.571, "b": 10.051, "c": 6.825, "beta": 108.14}, "sites": [["Rb", "4g", 0, 0.1854, 0], ["Pb", "4h", 0, 0.3362, 0.5], ["Te", "2c", 0, 0, 0.5], ["O", "4i", 0.1642, 0, 0.3126], ["O", "8j", 0.1856, 0.1425, 0.6636]], "relaxed_in": "r²SCAN", "starting_structure": "a calculated one from the Alexandria database"}, "values": {"electron_mass_mₑ": 0.7, "electron_masses_by_direction_mₑ": {"at 3° from a": 0.5, "along b": 0.56, "at 3° from the normal to the ab plane": 2.0}, "electron_density_of_states_mass_mₑ": 0.81, "effective_density_of_conduction_states_at_300_K_per_cm3": 1.8e+19, "conduction_bottom_at": "zone-boundary point k = (0, 0, 0.5)", "distance_to_the_next_conduction_band_eV": 1.59, "hole_mass_mₑ": 1.2, "hole_masses_by_direction_mₑ": {"along a": 0.77, "along b": 0.77, "normal to the ab plane": "over 50"}, "hole_density_of_states_mass_mₑ": 2.9, "effective_density_of_valence_states_at_300_K_per_cm3": 1.2e+20, "valence_top_at": "zone-boundary point k = (0, 0, 0.5)", "distance_to_the_next_valence_band_eV": 0.92}, "ground_state": {"method": "r²SCAN", "program": "dft", "energy_above_hull_meV_per_atom": 66, "magnetic_order": "none"}, "notes_on_the_results": {"notes": ["Holes, whose edge lies at the zone-boundary point k = (0, 0, 0.5): 0.77 mₑ along a, 0.77 along b and 2200 normal to the ab plane, with a harmonic mean of 1.15. Their density-of-states mass, with all bands and valleys, is 2.86 mₑ. At the edge's own wavevector, the next band lies 1.10 eV lower. Among the states within 0.1 eV of the edge, that vertical distance falls to about 0.92 eV."]}, "run_times": {"this_property": ["r²SCAN single point with band energies, 5 runs (11 atoms, 45 k-points): from 5 s (bands at 88 k-points) to 11 s (bands at 285 k-points) on 16 vCPUs, summing to 36 s.", "r²SCAN single point with band energies (11 atoms, 45 k-points, bands at 1 k-point): 4 s on 4 vCPUs (AMD EPYC).", "BoltzTraP2, band interpolation and Boltzmann transport (11 atoms, 2 bands, 598 irreducible k-points): 6 s on 4 vCPUs (Intel Xeon).", "Together these used 10 vCPU-minutes."]}}